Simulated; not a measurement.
{"formula": "AgHg6F12", "space_group": "R-3", "property": "electric field gradients and quadrupole couplings", "method": {"name": "r²SCAN", "program": "dft", "known_error": "These runs use's own PAW data, which differ from the ground state's."}, "notes": ["The gradients are for atoms at rest. Vzz is the tensor's principal value of largest size. A coupling is the size of eQVzz/h, for the isotope's tabulated quadrupole moment Q (Stone, IAEA, INDC(NDS)-0833, 2021). A site's number counts its element's sites in the structure's order.", "Spin–orbit coupling is left out, which can move the gradients at and beside Hg. In our tests it moved some heavy elements' by next to nothing, and Bi's in Bi₂Se₃ by over half.", "We haven't compared a gradient at Hg with measurement, so the known error doesn't cover it."], "caution": "Some of these results are doubtful; see the notes after them.", "values": {"sites": {"Ag": {"Vzz_1e21_V_per_m2": 8.2, "asymmetry": 0.0}, "Hg": {"Vzz_1e21_V_per_m2": -5.43, "asymmetry": 0.82, "Vzz_axis": "towards a neighbouring F", "isotope": "201Hg", "quadrupole_coupling_size_MHz": 50.8, "highest_NQR_line_MHz": 28.1}, "F1": {"Vzz_1e21_V_per_m2": 3.53, "asymmetry": 0.73}, "F2": {"Vzz_1e21_V_per_m2": -4.89, "asymmetry": 0.72}}}, "structure": {"cell": {"a": 10.554, "c": 9.379}, "sites": [["Ag", "3a", 0, 0, 0], ["Hg", "18f", 0.0504, 0.2574, 0.653], ["F", "18f", 0.0391, 0.2169, 0.3949], ["F", "18f", 0.0405, 0.225, 0.8948]], "relaxed_in": "r²SCAN", "starting_structure": "a calculated one from the Alexandria database"}, "ground_state": {"method": "r²SCAN", "program": "dft", "energy_above_hull_meV_per_atom": 49, "magnetic_order": "none"}, "notes_on_the_results": {"notes": ["At Ag, F1 and F2, a coarser mesh of k-points may change the gradient by up to a quarter, or by 0.04 × 10²¹ V/m² where it is small.", "Where the asymmetry is near 1, Vzz's sign and axis say little."]}, "run_times": {"this_property": ["r²SCAN single point with electric field gradients (19 atoms, 800 k-points): 30 s on 16 vCPUs (Intel Xeon).", "r²SCAN single point with electric field gradients on a coarser k-mesh as a check (19 atoms, 325 k-points): 2.4 min on 4 vCPUs (Intel Xeon).", "Together these used 17 vCPU-minutes."]}}